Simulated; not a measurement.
{"step": "CH3CCH* → CH2CCH* + H*", "face": "NiAl(100)", "about": "Part of a network of reactions for the thermal atomic layer deposition of NiAl on itself. The slab was cut from the crystal at rev-vdW-DF2's lattice (a = 2.881 Å), and is 8.6 Å thick, with its lowest 57% of atoms held and Al outermost. In rev-vdW-DF2 its surface energy is 26% above that of the lowest face that was tried, (110), at chemical potentials midway between those of the film's equilibria with its two neighbouring solids. In rev-vdW-DF2's tests of this slab with Cl, CO and an adatom, a finer k-mesh than the energies' moved an energy of adsorption by up to 0.02 eV (1.4%), a wider cell (where the site was the same) by 0.007 eV (0.4%), and more held layers by 0.03 eV (1.9%), where the percentages are of those energies' mean size.", "method": "Plane-wave PAW DFT in our DFT code. rev-vdW-DF2 made the structures and vibrations, from starts that learned potentials proposed, and r²SCAN+rVV10, optB88-vdW and RPBE are single points on those structures. optB88-vdW is close kin to rev-vdW-DF2, so their agreement shows little, and RPBE has no dispersion, so it binds large fragments too weakly. A star marks what is adsorbed. Each fragment is alone in its cell on a clean face, where a film that grows is crowded and rough. Energies are electronic, with no zero-point energy unless they say so. The slab is Al48Ni36, with its lowest 48 atoms held, in a cell of 1.00 nm² by 25 Å, with a dipole correction. Its k-mesh is 2×2 shifted for structures and 3×3 shifted for energies, which are extrapolated from a Gaussian smearing of 0.2 eV. Each energy had a search for lower electronic states. rev-vdW-DF2's also tested for a magnet, and the other methods have spin only where it found one. Wavenumbers are with the slab held still, so by the reduced mass the stretch of a bond to one of its atoms is too low, by up to about half where that atom is much the lighter. Reactants and products are each at their lowest found, and apart, from runs that aren't among those timed here. Free molecules and solids were relaxed in rev-vdW-DF2 too, in cells and meshes of their own, and each method has one cutoff for them and the slab. Atoms count as bonded within 1.22 times the sum of their covalent radii plus 0.1 Å, and hollows of different stacking aren't told apart.", "search": "The learned potential PET-MAD began 18 scans and 40 guesses with the bonds half made, and refined the lowest, which it also tried at 24 other places. Another learned potential climbed from 32 copies of the lowest tops. DFT tried 3 of the lowest paths, and a lower one may exist. Moves between sites and conformers are taken to be faster than the step. One calculator jumped between all these structures, which is the likely cause of any warning on its trajectory's energy.", "known_errors": ["Against 15 barriers of small molecules on Ru, Rh, Ir and NiAl, derived from measurements (three are those of functionals that match molecular beams, one of them RPBE), the mean absolute error was 0.41 eV (46% of the mean size) in rev-vdW-DF2, 0.50 (55%) in r²SCAN+rVV10, 0.35 (39%) in optB88-vdW and 0.16 (18%) in RPBE. On average rev-vdW-DF2 put the 7 from the gas 0.56 eV (77%) too low, the 5 splittings on the surface 0.29 eV (31%) too low and the 3 recombinations 0.28 eV (22%) too high. In rev-vdW-DF2, 29 differences between them of over 0.2 eV (0.87 on average) were 58% off, and 86% had the right sign. So rev-vdW-DF2 missed our pass mark (0.2 eV and 25%, with differences under 50% off and 85% right in sign). RPBE met it. Trends between faces are barely tested. No measured case had a halogen, a precursor or a large ligand, or was on Mo or a silicide.", "A random 162 steps were searched again on PET-MAD alone, about three times as hard and from another seed. In rev-vdW-DF2 its top was over 0.1 eV lower (about 14% of a typical barrier) in 24, and that much higher in 11. Only 10 of the lower ones were converged saddles that lead to the products, and those were at most 0.5 eV lower.", "As a test of the program alone, VASP made r²SCAN+rVV10 single points on the same structures for 1099 steps of smaller fragments without spin. Its barriers differed from our DFT code's by a mean 0.004 eV (0.6% of their mean size), and by at most 0.03."], "outcome": "The top is a saddle that was converged on DFT's forces, with a negative curvature along its mode. DFT relaxations from its two sides gave the structures before and after it. Those could stop at 0.05 eV/Å, so either may be a shelf and no true minimum.", "top_above_the_reactants_eV": {"rev-vdW-DF2": 1.13, "r²SCAN+rVV10": 1.07, "optB88-vdW": 1.18, "RPBE": 1.27, "range": "0.20 eV, 17% of their mean size (0.11 eV without RPBE)"}, "top_above_the_free_molecule_eV": {"rev-vdW-DF2": -1.76, "r²SCAN+rVV10": -1.88, "optB88-vdW": -1.77, "RPBE": -0.88, "range": "1.00 eV, 64% of their mean size (0.12 eV without RPBE)", "signs": "agree"}, "reaction_energy_eV": {"rev-vdW-DF2": -0.24, "r²SCAN+rVV10": -0.4, "optB88-vdW": -0.27, "RPBE": -0.11, "range": "0.29 eV, 114% of their mean size (0.16 eV without RPBE)", "signs": "agree"}, "rates": {"about": "By transition-state theory, at kT/h over the highest in free energy of the top and the two sides, with no tunnelling, diffusion or count of equivalent paths. Where two fragments meet, a constant is per site, and is to be multiplied by both coverages. The adsorbate's atoms vibrate harmonically on a rigid slab, with imaginary modes and those under 50 cm⁻¹ raised to that, which understates the entropy of what is loosely bound.", "°C": [200, 300, 400], "forward": {"rev-vdW-DF2_zero_point_change_to_the_top_eV": -0.16, "rev-vdW-DF2_prefactor_over_the_top_at_300_°C_per_s": "3.3e+12", "log10_rate_constant_per_s": {"rev-vdW-DF2": [2.2, 4.0, 5.3], "r²SCAN+rVV10": [2.7, 4.5, 5.7], "optB88-vdW": [1.6, 3.6, 4.9], "RPBE": [0.6, 2.7, 4.2], "range": [2.1, 1.8, 1.5], "range_without_RPBE": [1.1, 0.9, 0.8]}}, "backward": {"rev-vdW-DF2_zero_point_change_to_the_top_eV": -0.04, "rev-vdW-DF2_prefactor_over_the_top_at_300_°C_per_s": "6.8e+12", "log10_rate_constant_per_s": {"rev-vdW-DF2": [-1.4, 1.1, 2.9], "r²SCAN+rVV10": [-2.5, 0.2, 2.1], "optB88-vdW": [-2.2, 0.5, 2.3], "RPBE": [-1.6, 1.0, 2.8], "range": [1.1, 0.9, 0.8], "range_without_RPBE": [1.1, 0.9, 0.8]}}, "from_the_gas": {"about": "Of an ideal gas that is trapped at every collision, and then either leaves or takes this step, on 15 sites a nm².", "collisions_per_site_and_s_at_10_Pa": [13000.0, 12000.0, 11000.0], "log10_chance_per_collision": {"rev-vdW-DF2": [0.0, 0.0, 0.0], "r²SCAN+rVV10": [0.0, 0.0, 0.0], "optB88-vdW": [0.0, 0.0, 0.0], "RPBE": [0.0, 0.0, 0.0], "range": [0.0, 0.0, 0.0], "range_without_RPBE": [0.0, 0.0, 0.0]}}}, "in_rev-vdW-DF2": {"apart": {"CH3CCH*": "C to 2 Al (×2)", "CH2CCH*": "C to 2 Al (×2); C to 1 Al", "H*": "H to 1 Al"}, "along_the_path": {"before": {"eV_against_the_top_on_the_structures_mesh": -1.15, "parting_C4–H6_Å": 1.11, "bonded": "C to 2 Al (×2)"}, "top": {"eV_against_the_top_on_the_structures_mesh": 0.0, "parting_C4–H6_Å": 1.56, "bonded": "C to 2 Al (×2); C to 1 Al; H to 1 Al"}, "after": {"eV_against_the_top_on_the_structures_mesh": -1.28, "parting_C4–H6_Å": 3.54, "bonded": "C to 2 Al (×2); C to 1 Al; H to 1 Al"}}, "at_the_top": {"bonds_to_the_slab_Å": {"C1–Al(s)": [2.02, 2.07], "C3–Al(s)": [2.04, 2.21], "C4–Al(s)": [2.3], "H6–Al(s)": [1.85]}, "own_bonds_Å": {"C1–H2": 1.1, "C1–C3": 1.49, "C3–C4": 1.44, "C4–H5": 1.1, "C4–H7": 1.1}, "bader_charge_e": -2.65, "bader_charges_e": {"C1": -1.22, "H2": 0.01, "C3": -0.92, "C4": -0.2, "H5": 0.03, "H6": -0.4, "H7": 0.05}, "work_function_eV": {"clean": 4.22, "with_it": 4.0}, "largest_move_of_a_slab_atom_Å": 0.26, "wavenumbers_cm-1": "1158i 188 218 299 355 389 470 526 577 684 888 961 995 1048 1124 1194 1291 1392 2935 2952 3036", "structure_Å": "C1 0.00 0.00 1.46; H2 0.44 -0.15 2.46; C3 -1.21 0.87 1.44; C4 -1.22 2.10 2.19; H5 -2.18 2.58 2.41; H6 -0.52 3.30 1.47; H7 -0.47 2.20 3.00; Al(s) -0.20 -1.47 0.09; Al(s) 1.29 0.79 0.05; Al(s) -2.60 0.21 0.10; Al(s) -1.09 2.47 -0.08"}}, "notes": ["No barrier was sought between the gas and its adsorbed state."], "run_times": ["a search for a fragment's poses with the learned potential PET-MAD (91 atoms): 285 s on 16 vCPUs (AMD EPYC).", "a search for a step's saddles with the learned potential PET-MAD (91 atoms): 576 s on 16 vCPUs (AMD EPYC).", "rev-vdW-DF2 search for a saddle and its ends in our DFT code, with the learned potential PET-MAD choosing the steps (91 atoms): 961 s on 16 vCPUs (AMD EPYC).", "rev-vdW-DF2 relaxation of a slab in our DFT code (84 atoms): 53 s on 16 vCPUs (Intel Xeon).", "rev-vdW-DF2 single point on a slab in our DFT code, with a search for lower electronic states, 3 runs (84 to 91 atoms): 25 to 516 s each on 16 vCPUs (AMD EPYC, Intel Xeon).", "r²SCAN+rVV10 single point on a slab in our DFT code, with a search for lower electronic states, 2 runs (84 to 91 atoms): 214 to 303 s each on 16 vCPUs (Intel Xeon).", "optB88-vdW single point on a slab in our DFT code, with a search for lower electronic states, 2 runs (84 to 91 atoms): 37 to 75 s each on 16 vCPUs (AMD EPYC, Intel Xeon).", "RPBE single point on a slab in our DFT code, with a search for lower electronic states, 2 runs (84 to 91 atoms): 37 to 58 s each on 16 vCPUs (AMD EPYC, Intel Xeon).", "searches for saddles and their ends with a learned potential, and not DFT (91 atoms): 14 s on one shared H100.", "rev-vdW-DF2 force constants of an adsorbate by finite differences in our DFT code, 2 runs (91 atoms): 299 to 333 s each on 16 vCPUs (AMD EPYC, Intel Xeon)."]}